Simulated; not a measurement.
{"material": "an amorphous solid of 69.1% In₂O₃, 14.1% SnO₂, 16.7% ZnO by moles", "nominal_atomic_percent": {"In": 32.8, "O": 59.88, "Sn": 3.36, "Zn": 3.97}, "how_its_cells_were_made": "The learned potential PET-MAD-S 1.6 cooled 6 melts of about 99 atoms (starting temperature 3000 to 3700 K) at 67 to 81 K/ps, with its pressure corrected to DFT's, to 45% of their starting temperature, and then to 300 K in a few ps. VASP, in r²SCAN+rVV10 without spin, then relaxed each glass's atoms and volume at 0 K. Springs kept the hot anions from pairing. So fast a quench leaves more disorder than a real glass has, and the composition may really crystallise or unmix.", "cell": "Number 2 of 6. One cell's values scatter about the glass's.", "atoms_in_the_cell": {"In": 32, "O": 58, "Sn": 3, "Zn": 4}, "structure": {"method": "A learned potential's quench, last relaxed in r²SCAN+rVV10 by our DFT code.", "cubic_cell_side_angstrom": 10.885, "positions_angstrom": {"In": [[2.78, 2.96, 7.98], [10.42, 1.83, 9.24], [3.9, 3.79, 3.06], [8.36, 6.23, 6.9], [7.28, 9.32, 1.95], [7.6, 1.09, 0.1], [5.09, 3.33, 10.88], [5.97, 1.08, 7.93], [7.03, 2.88, 3.24], [1.95, 8.46, 9.1], [5.1, 5.99, 8.65], [1.57, 10.42, 3.09], [9.23, 2.65, 6.2], [3.55, 8.82, 6.3], [9.94, 1.54, 2.66], [6.05, 3.89, 6.3], [1.08, 0.08, 6.41], [5.98, 6.73, 4.12], [10.14, 9.78, 0.58], [7.31, 6.38, 0.9], [9.58, 8.85, 4.57], [2.55, 5.39, 0.21], [4.61, 0.74, 1.94], [10.25, 4.29, 1.06], [1.28, 2.8, 4.34], [7.13, 0.24, 5.0], [0.45, 5.04, 8.74], [5.32, 9.04, 10.01], [3.8, 8.1, 1.68], [8.04, 4.02, 9.56], [3.91, 1.04, 5.25], [9.46, 9.85, 8.05]], "O": [[4.17, 4.74, 1.34], [8.86, 3.59, 2.59], [10.47, 3.8, 4.98], [0.05, 8.91, 2.93], [8.48, 1.65, 4.27], [8.08, 10.02, 6.46], [10.76, 8.88, 9.6], [1.59, 1.82, 9.3], [8.54, 8.26, 0.66], [3.63, 1.91, 0.53], [2.32, 6.77, 1.79], [6.75, 4.53, 0.2], [4.5, 5.2, 6.77], [6.01, 10.4, 0.69], [6.93, 5.01, 8.03], [1.75, 4.56, 7.2], [6.24, 2.12, 1.49], [8.15, 8.04, 8.28], [5.82, 7.05, 10.36], [5.78, 7.78, 2.22], [9.16, 5.63, 10.54], [9.18, 0.14, 9.8], [5.32, 10.32, 6.23], [6.77, 7.29, 5.96], [4.91, 8.08, 7.98], [10.21, 0.97, 7.27], [2.12, 1.9, 6.16], [3.13, 1.86, 3.4], [7.69, 9.36, 3.93], [6.54, 2.25, 9.56], [0.67, 2.86, 2.17], [3.39, 8.8, 10.61], [3.47, 9.98, 2.43], [7.6, 6.02, 3.01], [10.19, 6.49, 7.86], [5.61, 1.13, 3.93], [0.65, 0.31, 1.26], [2.6, 10.23, 5.02], [3.87, 4.38, 9.45], [6.49, 10.22, 8.79], [2.64, 4.39, 4.48], [4.57, 2.29, 7.01], [10.46, 5.79, 2.5], [5.66, 4.18, 4.16], [8.03, 4.51, 5.56], [2.42, 10.01, 7.78], [0.32, 0.8, 4.25], [8.68, 0.13, 1.69], [10.69, 9.22, 6.34], [0.96, 4.07, 10.6], [9.46, 6.85, 5.13], [9.67, 3.58, 8.19], [1.3, 6.77, 4.89], [1.55, 6.55, 9.76], [4.08, 7.24, 4.83], [9.22, 2.64, 10.83], [7.19, 2.04, 6.55], [2.35, 7.34, 7.21]], "Sn": [[9.26, 5.17, 3.96], [2.8, 5.83, 5.85], [6.61, 8.86, 7.19]], "Zn": [[0.39, 7.32, 6.47], [1.7, 1.98, 0.5], [0.92, 7.03, 3.06], [9.47, 7.33, 9.69]]}}, "density": {"method": "The volume that VASP's r²SCAN+rVV10 gave after the learned potential's quench.", "known_error": "It was 4% from the measured density (root mean square) in 45 oxide glasses and dense films.", "g_per_cm3": 6.72}, "thermal_conductivity": {"method": "Calculated by the harmonic theory of Allen and Feldman, in r²SCAN+rVV10 without spin, by our plane-wave PAW DFT code. That relaxed the cell's atoms again at its volume, to 0.003 eV/Å, and found its force constants by perturbation theory, at 500 eV and Γ. They were interpolated to 4×4×4 wavevectors, with the long-ranged forces of the Born charges. A mode's diffusivity sums its couplings to the others by the heat flux, and we gave that sum's delta function a Gaussian's standard deviation of 1 meV, which is four spacings of the lower half of the modes. The modes have Bose–Einstein statistics, and the structure is frozen at every temperature. Anharmonicity, the long free paths of sound waves, any electrons' heat and a film's interfaces are left out.", "known_error": "It usually reads low, and it failed its check on films. For about 55 bulk oxide glasses at room temperature, it gave a median 0.8 of the measured value, and 0.65 to 1.1 for eight in ten. About a quarter of those were measured as diffusivities, which we multiplied by our own heat capacities. For 19 oxide and nitride films the median was 0.8 too, but that range was 0.5 to 1.6, and it predicted the changes between one laboratory's films no better than assuming none. In–Zn and In–Ga–Zn oxides read 0.45 to 0.75, and no oxide of Hf or Zr could be checked. Other temperatures are nearly unchecked, and the cold values can be much lower still, as Si₃N₄'s was at 100 K.", "cautions": ["Some of these results are doubtful; see the notes after them."], "at_300_k_w_per_m_k": 0.781, "along_x_y_and_z_at_300_k_w_per_m_k": [0.854, 0.745, 0.745], "by_temperature_w_per_m_k": {"100 K": 0.449, "150 K": 0.585, "200 K": 0.677, "250 K": 0.739, "300 K": 0.781, "400 K": 0.832, "500 K": 0.859, "600 K": 0.875}, "notes_on_the_results": {"cautions": ["In this cell, the Bragg reflections are near or over our limit for a glass, so there may be some crystalline order."]}}, "dielectric_response": {"method": "Perturbation theory in r²SCAN+rVV10 by our DFT code, on a shifted 2×2×2 mesh, with the ions' part from the harmonic modes at Γ. One soft mode can dominate that part in a cell.", "known_error": "These weren't themselves checked against measurements. In 356 oxide cells both constants were a median 2% above those of a method in VASP, whose static constant erred by about 25% against measured oxides. That one was 1.6 to 1.8 times too high for five of nine films with much La or Zr, and only 0.4 to 0.6 of the four highest measured constants, those of Nb₂O₅, SrTa₂O₆, LaLuO₃ and a bismuth borate.", "electronic_dielectric_constant": 4.54, "static_dielectric_constant": 15.8, "mean_born_charges_e": {"In": 3.23, "O": -2.15, "Sn": 4.05, "Zn": 2.25}}, "run_times": ["r²SCAN+rVV10 relaxation, perturbation theory with a field and Allen–Feldman sums in our DFT code (97 atoms): 790 s on 16 vCPUs (AMD EPYC)."]}